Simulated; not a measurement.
{"formula": "SrMgGaSn2", "space_group": "I-4m2", "property": "Mössbauer parameters", "of": {"nucleus": "119Sn"}, "method": {"name": "r²SCAN", "program": "dft", "known_error": "In our tests its isomer shifts missed 27 measured ones by 0.12 mm/s on average, and its splittings were typically a quarter off, and too large for tin(II)."}, "notes": ["The parameters are for atoms at rest. Velocities are for the γ ray of 23.87 keV. The splitting has the sign of eQVzz, for the excited level's tabulated quadrupole moment Q of −132 mb (Stone, IAEA, INDC(NDS)-0833, 2021).", "The isomer shift is against CaSnO₃ or SnO₂, from the density at the nucleus by a straight line that is fitted to the measured shifts of 27 sites. How well it ranks similar crystals hasn't been tested.", "Spin–orbit coupling is left out, which can move the gradients at and beside Sn. In our tests it moved some heavy elements' by next to nothing, and Bi's in Bi₂Se₃ by over half."], "values": {"sites": {"Sn": {"isomer_shift_mm_per_s": 2.21, "quadrupole_splitting_mm_per_s": 1.57, "Vzz_1e21_V_per_m2": -18.4, "asymmetry": 0.4, "Vzz_axis": "at right angles to c"}}}, "structure": {"cell": {"a": 4.53, "c": 13.26}, "sites": [["Sr", "2a", 0, 0, 0], ["Mg", "2c", 0, 0.5, 0.25], ["Ga", "2d", 0, 0.5, 0.75], ["Sn", "4e", 0, 0, 0.3841]], "relaxed_in": "r²SCAN", "starting_structure": "a calculated one from the Alexandria database"}, "ground_state": {"method": "r²SCAN", "program": "dft", "energy_above_hull_meV_per_atom": 85, "magnetic_order": "none"}, "notes_on_the_results": {"notes": ["By Löwdin's projections, Sn's valence shell holds 1.44 s and 3.09 p electrons, of which the p orbital along the axis of Vzz holds 1.27 electrons, and the two across it 0.91 each on average. These counts move charge from anions to cations, so they compare only between sites with like neighbours, and to about 0.03 electron. In our tests such counts followed large changes of a gradient, but not always those of about 10%. In a few test crystals an s electron was worth about +3.6 mm/s of shift, and a p electron −0.4."]}, "run_times": {"this_property": ["r²SCAN single point with electric field gradients, 2 runs (5 atoms): 19 s (1,600 k-points) and 32 s (3,087 k-points) on 4 vCPUs (AMD EPYC).", "r²SCAN single point (5 atoms, 800 k-points): 22 s on 4 vCPUs (AMD EPYC).", "Together these used 4.9 vCPU-minutes."]}}